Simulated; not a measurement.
{"formula": "CsNbMoO6", "space_group": "P3", "property": "Bader charges", "method": {"name": "r²SCAN, with Bader's analysis of the density", "program": "our DFT code", "known_error": "In our tests on over 100 crystals, our DFT code's and VASP's mean charges of an element differed by 0.01 e in the median, and by about 0.3 e at most, in perchlorates, where our DFT code's match a calculation with all the electrons."}, "notes": ["Sites are numbered by element in the order of the structure's list, and are given only where an element's atoms differ by 0.05 e or more.", "A Bader charge is not an oxidation state: in a salt it's usually smaller, and in an alloy it also counts how the atoms share the space.", "Our own script averages the atoms' charges, and gives any maximum of the density on a bond between two like atoms of a non-metal or metalloid to those atoms.", "The remaining notes are on the crystal's structure and ground state.", "In a wide-gap oxide of Ti, V, Nb, Ta, Mo or W, the gap in r²SCAN is typically 0 to 15% below the measured edge of absorption, by our tests."], "caution": "The crystal's structure or ground state is in some doubt; see the notes after the results.", "structure": {"cell": {"a": 5.306, "c": 6.622}, "sites": [["Cs", "1a", 0, 0, 0], ["Nb", "1b", "1/3", "2/3", 0.4523], ["Mo", "1c", "2/3", "1/3", 0.5344], ["O", "3d", 0.4083, 0.0041, 0.6645], ["O", "3d", 0.414, 0.3986, 0.3273]], "relaxed_in": "r²SCAN", "starting_structure": "a calculated one from the Alexandria database"}, "values": {"mean_charges_e": {"Cs": 0.93, "Nb": 2.79, "Mo": 2.82, "O": -1.09}, "charges_of_unlike_sites_e": {"O1": -1.06, "O2": -1.12}, "mean_basin_volumes_Å3": {"Cs": 36.9, "Nb": 9.6, "Mo": 8.9, "O": 16.3}}, "ground_state": {"method": "r²SCAN", "program": "our DFT code", "energy_above_hull_meV_per_atom": 74, "magnetic_order": "none"}, "notes_on_the_results": {"notes": ["The basins leave out 5% of the cell, where the density is under 0.001 electrons per bohr³.", "The remaining notes are on the crystal's structure and ground state.", "The crystal lies 74 meV per atom above another structure of this formula, one from our own calculations in space group Cc."]}, "run_times": {"this_property": ["Our DFT code, r²SCAN single point with Bader charges (9 atoms, 294 k-points): 20 s on 4 vCPUs (Intel Xeon)."]}}